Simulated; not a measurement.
{"formula": "Mg2IrGe", "space_group": "P6_3/mmc", "property": "Bader charges", "method": {"name": "r²SCAN, with Bader's analysis of the density", "program": "our DFT code", "known_error": "In our tests on over 100 crystals, our DFT code's and VASP's mean charges of an element differed by 0.01 e in the median, and by about 0.3 e at most, in perchlorates, where our DFT code's match a calculation with all the electrons."}, "notes": ["A Bader charge is not an oxidation state: in a salt it's usually smaller, and in an alloy it also counts how the atoms share the space.", "Our own script averages the atoms' charges, and gives any maximum of the density on a bond between two like atoms of a non-metal or metalloid to those atoms.", "Electrons between the atoms, as in an electride, count as an atom's unless the density has a maximum there.", "The values leave out spin–orbit coupling."], "structure": {"cell": {"a": 4.27, "c": 8.745}, "sites": [["Mg", "4f", "1/3", "2/3", 0.5821], ["Ir", "2c", "1/3", "2/3", 0.25], ["Ge", "2b", 0, 0, 0.25]], "relaxed_in": "r²SCAN", "starting_structure": "a calculated one from the Open Quantum Materials Database"}, "values": {"mean_charges_e": {"Mg": 1.56, "Ir": -2.88, "Ge": -0.24}, "mean_basin_volumes_Å3": {"Mg": 6.3, "Ir": 35.9, "Ge": 20.6}}, "ground_state": {"method": "r²SCAN", "program": "our DFT code", "energy_above_hull_meV_per_atom": 0, "magnetic_order": "none"}, "run_times": {"this_property": ["Our DFT code, r²SCAN single point with Bader charges (8 atoms, 864 k-points): 15 s on 4 vCPUs (AMD EPYC)."]}}